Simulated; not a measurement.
{"formula": "K3PmY2Se6", "space_group": "C2/m", "property": "effective masses", "method": {"name": "r²SCAN+rVV10 without spin–orbit coupling or phonons, as the bare bands' conductivity masses, averaged over each edge's carriers at 300 K", "program": "Our DFT code and BoltzTraP2 26.3.1", "known_error": "We have no test with 4f electrons in the core, and in our tests against HSE06 with spin–orbit coupling, r²SCAN's mean masses were 8% off for the electrons of 12 semiconductors and 13% off for the holes of nine, which were mostly too light."}, "notes": ["A carrier's mass is the harmonic mean over directions.", "The distance to the next band is the least at one k-point, among the states within 0.1 eV of the edge.", "Real 4f levels, which are left out, can lie within the gap, and then take the place of a band edge.", "Coordinates of k are in the reciprocal axes of the conventional cell.", "The remaining notes are on the crystal's structure and ground state.", "Pm is calculated as trivalent, with its 4f electrons held in the core, so their moment and levels are left out. Its PAW file is pslibrary's, regenerated with an added f projector that was set by agreement with VASP.", "The gap in r²SCAN+rVV10 is usually too narrow, but the 4f levels that are left out, above all Pr's and Tb's, can really lie inside a wide gap, and make the real one narrower still."], "values": {"electron_mass_mₑ": 0.54, "electron_masses_by_direction_mₑ": {"along b": 0.48, "along a": 0.48, "normal to the ab plane": 0.73}, "electron_density_of_states_mass_mₑ": 1.4, "effective_density_of_conduction_states_at_300_K_per_cm3": 4.1e+19, "conduction_bottom_at": "zone-boundary point k = (0, 1, 0)", "distance_to_the_next_conduction_band_eV": 0.36, "hole_mass_mₑ": 0.72, "hole_masses_by_direction_mₑ": {"along a": 0.53, "along b": 0.53, "normal to the ab plane": 2.9}, "hole_density_of_states_mass_mₑ": 1.4, "effective_density_of_valence_states_at_300_K_per_cm3": 4e+19, "valence_top_at": "Γ", "distance_to_the_next_valence_band_eV": 0.0}, "structure": {"cell": {"a": 7.297, "b": 12.64, "c": 7.941, "beta": 107.85}, "sites": [["K", "2a", 0, 0, 0], ["K", "4g", 0, 0.3347, 0], ["Pm", "2d", 0, 0.5, 0.5], ["Y", "4h", 0, 0.1669, 0.5], ["Se", "4i", 0.2305, 0, 0.7094], ["Se", "8j", 0.2397, 0.3304, 0.7098]], "relaxed_in": "r²SCAN+rVV10", "starting_structure": "a calculated one from the Alexandria database"}, "ground_state": {"method": "r²SCAN+rVV10", "program": "our DFT code", "energy_above_hull_meV_per_atom": 2, "magnetic_order_without_4f_moments": "none"}, "notes_on_the_results": {"notes": ["Two bands meet at the valence top, to within 5 meV."]}, "run_times": {"this_property": ["Our DFT code, r²SCAN+rVV10 single point with band energies, 6 runs (12 atoms, 30 k-points): from 10 s (bands at 53 k-points) to 46 s (bands at 320 k-points) on 16 vCPUs (Intel Xeon), summing to 2.6 min.", "BoltzTraP2, band interpolation and Boltzmann transport (12 atoms, 6 bands, 772 irreducible k-points): 35 s on 4 vCPUs (AMD EPYC).", "Together these used 45 vCPU-minutes."]}}